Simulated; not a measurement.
{"formula": "NiCoSnF6", "space_group": "P312", "property": "altermagnetism and spin splitting", "method": {"name": "r²SCAN+U (U = 2.4 eV on Ni and 2.3 eV on Co)", "program": "dft", "known_error": "Its classing of a given order agreed with a second analysis for all 137 antiferromagnets in our tests, so it is as sure as the calculated order and structure."}, "notes": ["The values leave out spin–orbit coupling.", "The remaining notes are on the crystal's structure and ground state.", "In our tests on five chlorides and bromides, the gap in r²SCAN with a U was up to 1.5 eV too narrow. We have tested no fluoride, whose gap may be several eV too narrow.", "r²SCAN+U can choose the wrong magnetic order, or give one to a crystal that really has none."], "structure": {"cell": {"a": 5.327, "c": 5.112}, "sites": [["Ni", "1a", 0, 0, 0], ["Co", "1c", "1/3", "2/3", 0], ["Sn", "1f", "2/3", "1/3", 0.5], ["F", "6l", 0.0232, 0.3285, 0.2133]], "relaxed_in": "r²SCAN+U (U = 2.4 eV on Ni and 2.3 eV on Co)", "starting_structure": "a calculated one from the Alexandria database"}, "values": {"is_altermagnet": false, "largest_spin_moment_within_a_sphere_μB": 2.65}, "ground_state": {"method": "r²SCAN+U", "program": "dft", "energy_above_hull_meV_per_atom": 56, "magnetic_order": "antiferromagnetic"}, "notes_on_the_results": {"notes": ["In the calculated order, spins are parallel out to 3.08 Å, and opposed in all of the Co–Co pairs at 5.11 Å and in all of the Ni–Ni pairs at 5.11 Å. The real crystal's pattern can be another.", "It isn't an altermagnet, since a translation takes one spin's atoms to the other's, which makes the two spins' bands the same at every k-point. None of the orders that were searched is one."]}}